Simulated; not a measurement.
{"formula": "Mg2PdSi", "space_group": "P6_3/mmc", "property": "relaxed structure and formation energy", "method": {"name": "r²SCAN", "program": "dft", "known_error": "On alloys and other crystals with few anions or none in our tests, it missed measured formation enthalpies by 0.05 eV per atom and volumes by 1.5% on average. Its competing phases and elements may have used any of our builds. Put on one zero, their energies agreed within 0.13 meV per atom in nine of ten, but about one magnetic run in fifty ended in another state."}, "notes": ["A learned potential took the relaxation's first steps, and DFT finished it. No distortion of lower symmetry was looked for, except any that an order of spins or orbitals brings, so the crystal may be unstable against one.", "The hull is built from a list of measured and predicted phases of these elements, in the same method. Most of those were relaxed by a learned potential and then loosely by DFT, which in a few left the potential's cell as it was.", "In our tests the cohesive energies of 22 transition metals missed by 0.4 eV per atom on average, and a compound carries its elements' errors in proportion.", "The states at the Fermi level are averaged over about 0.1 eV.", "The formation energy is relative to hcp Mg, fcc Pd (ferromagnetic in r²SCAN, unlike the real metal; the moments lower that metal by about 10 meV per Pd atom) and diamond Si.", "Our list of phases has no other structure of this formula, so none was compared."], "values": {"formation_energy_eV_per_atom": -0.441, "energy_above_hull_meV_per_atom": 39, "cohesive_energy_eV_per_atom": 3.49, "band_gap_eV": 0.0, "states_at_fermi_level_per_eV_per_atom": 0.29, "unenhanced_sommerfeld_coefficient_mJ_per_K2_per_mol_of_atoms": 0.68, "density_g_per_cm3": 4.44, "volume_Å3_per_atom": 17.11, "magnetic_order": "none", "dimensions_of_bonding": 3, "is_polar": false, "nearest_neighbours_Å": {"Pd–Si": 2.47, "Mg–Mg": 2.82}, "neighbours": {"Mg": "4 Mg (1 at 2.82 and 3 at 2.88 Å), 4 Pd (3 at 2.85 and 1 at 2.89 Å) and 3 Si at 2.85 Å", "Pd": "3 Si at 2.47 Å and 8 Mg (6 at 2.85 and 2 at 2.89 Å)", "Si": "3 Pd at 2.47 Å and 6 Mg at 2.85 Å"}, "lowest_mixture_of_other_formulas": [{"formula": "Mg4Pd4Si3", "space_group": "C2/c", "share_of_atoms": 0.55, "formation_energy_eV_per_atom": -0.617, "structure_is_by_analogy": true}, {"formula": "Mg2Si", "space_group": "Fm-3m", "share_of_atoms": 0.3, "formation_energy_eV_per_atom": -0.204, "structure_is_from": "the Materials Project"}, {"formula": "Mg2Pd", "space_group": "Fd-3m", "share_of_atoms": 0.15, "formation_energy_eV_per_atom": -0.528, "structure_is_from": "the Materials Project"}], "energy_above_that_mixture_meV_per_atom": 39}, "structure": {"cell": {"a": 4.286, "c": 8.607}, "sites": [["Mg", "4f", "1/3", "2/3", 0.586], ["Pd", "2c", "1/3", "2/3", 0.25], ["Si", "2b", 0, 0, 0.25]], "relaxed_in": "r²SCAN", "before_relaxation": {"source": "a calculated one from the Alexandria database", "space_group": "P6_3/mmc", "cell": {"a": 4.32, "c": 8.65}, "sites": [["Mg", "4f", "1/3", "2/3", 0.5852], ["Pd", "2c", "1/3", "2/3", 0.25], ["Si", "2b", 0, 0, 0.25]]}}, "notes_on_the_results": {"notes": ["The relaxed crystal is itself among the listed phases, one built by analogy with a form of Mg₂PtSi.", "No moments survive from a start with parallel spins."]}, "run_times": {"relaxation_and_ground_state": ["The learned potential PET-MAD, first guess at the structure, which DFT may not use (8 atoms): 14 s on 4 vCPUs (AMD EPYC).", "r²SCAN single point, 4 runs (8 atoms): from 5 s (256 k-points, light settings) to 10 s (864 k-points) on 4 vCPUs (AMD EPYC), summing to 32 s.", "r²SCAN relaxation (8 atoms, 405 k-points, 5 steps): 12 s on 4 vCPUs (AMD EPYC).", "r²SCAN relaxation (8 atoms, 864 k-points, 5 steps): 8 s on 16 vCPUs (AMD EPYC).", "r²SCAN single point with band energies (8 atoms, 405 k-points, bands at 147 k-points): 11 s on 4 vCPUs (AMD EPYC).", "Together these used 6.7 vCPU-minutes."]}}